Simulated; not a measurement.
{"material": "amorphous Al₅₁B₄₉ oxide", "family": "silicate glasses and oxynitrides", "design": {"base": "Al", "second": "B", "second_percent": 49, "third": null, "third_percent": 0, "fourth": null, "fourth_percent": 0, "nitrogen": 0}, "nominal_atomic_percent": {"Al": 20.4, "B": 19.6, "O": 60.0}, "method": "The learned potential PET-MAD-S 1.6 cooled 6 melts of about 100 atoms (starting temperature 3200 to 3500 K) at 88 to 96 K/ps, with its pressure corrected to DFT's, to 45% of their starting temperature, and then to 300 K in a few ps. r²SCAN+rVV10 then relaxed each glass's atoms and volume at 0 K. Springs kept the hot anions from pairing. So fast a quench leaves more disorder than a real glass has, and the composition may really crystallise or unmix. VASP then calculated the cells in r²SCAN+rVV10 at one k-point, without spin. A learned potential proposes how the ions follow a strain or a field, and directions in which it slides are pinned. That can leave one cell's modulus a fifth too high. The moduli are Voigt's averages, an upper bound. Neighbours are counted within 1.32 times the cation's usual distance to its three nearest anions, and their means are over the cations. The mean bond length averages each kind of bond's median. The formation energy is from the elements' crystals and molecules, with no correction. The electrons' responses are plain r²SCAN's. The spectrum is of independent electrons on a finer mesh, with the empty bands raised by HSE06's shift. Tauc's line is fitted where α is 30,000 to 200,000 per cm, and no gap is given where it ends well below the cells' lowest transitions. The index is at 633 nm, from ε∞ in a finite field, with that spectrum's dispersion.", "check_against_measurements": {"summary": "Against measurements on dense films and bulk glasses of oxides and oxynitrides, this method's mean error, and its root-mean-square error in a change, were: density 1% low and 5% (45 cases); Young's modulus 18% low and 21% (29 cases); index 1% high and 3% (34 cases); dielectric constant κ 3% low and 37% (76 cases); Tauc gap 13% low and 23% (31 cases, and 1 with no value). Over amorphous materials of all sorts, they were 1% high and 2% for 50 bond lengths, and 1% high and 13% for 53 coordination numbers. No formation energy or thermal conductivity was compared.", "properties": {"density": {"bar": "met", "least_change_taken_as_resolved": "12%"}, "Young's modulus": {"bar": "missed, with an error in a change of 21% (23% among films), against a bar of 11% and 64% for predicting no change", "least_change_taken_as_resolved": "26%"}, "refractive index": {"bar": "missed, with an error in a change of 4.1% among films, against a bar of 3.5% and 19% for predicting no change", "least_change_taken_as_resolved": "7%"}, "dielectric constant κ": {"bar": "missed, with an error in a change of 37% (45% among films), against a bar of 15% and 90% for predicting no change", "least_change_taken_as_resolved": "57%"}, "Tauc gap": {"bar": "missed, with an error in a change of 23%, against a bar of 9% and 39% for predicting no change", "least_change_taken_as_resolved": "26%"}, "mean bond length": {"bar": "missed, with an error in a change of 2.7% among films, against a bar of 2% and 22% for predicting no change", "least_change_taken_as_resolved": "4%"}, "mean coordination number": {"bar": "missed, with an error in a change of 13% (15% among films), against a bar of 10% and 69% for predicting no change", "least_change_taken_as_resolved": "17%"}}}, "density_g_per_cm3": {"mean": 2.52, "standard_error": 0.019, "cells": 6}, "youngs_modulus_gpa": {"mean": 78.902, "standard_error": 4.57, "cells": 5}, "refractive_index": {"mean": 1.574, "standard_error": 0.007, "cells": 4}, "static_dielectric_constant": {"mean": 6.058, "standard_error": 0.204, "cells": 4}, "tauc_gap_ev": {"mean": 6.682, "standard_error": 0.117, "cells": 4}, "mean_coordination": {"mean": 3.825, "standard_error": 0.027, "cells": 6}, "mean_bond_length_angstrom": {"mean": 1.637, "standard_error": 0.005, "cells": 6}, "formation_energy_ev_per_atom": {"mean": -2.862, "standard_error": 0.004, "cells": 6}, "neighbours": {"Al": {"O": {"number": 4.525, "median_distance_angstrom": 1.808}}, "B": {"O": {"number": 3.102, "median_distance_angstrom": 1.378}}, "O": {"Al": {"number": 1.533, "median_distance_angstrom": 1.808}, "B": {"number": 1.017, "median_distance_angstrom": 1.378}}}, "spectrum": {"note": "Near and below the gap it includes the defect states that so fast a quench leaves.", "photon_energy_ev": [5.7, 6.2, 6.7, 7.2, 7.7, 8.2, 8.7, 9.2, 9.7], "epsilon_2": [0.0, 0.006, 0.024, 0.081, 0.204, 0.368, 0.631, 1.038, 1.541]}, "notes_on_the_results": {"remarks": ["Cell 6 gave no elastic constants. They came out unstable, which this method's noise can cause.", "HSE06's highest filled and lowest empty levels at Γ, which may be a defect's, lie 6.12, 5.72, 6.46, 6.03 eV apart in the cells. It puts the six levels on each side of the gap 1.18 eV further apart, on average, than r²SCAN does.", "Tauc's line is fitted to the cells' mean r²SCAN spectrum of independent electrons, raised by that much, where α is 30,000 to 200,000 cm⁻¹. α first reaches 10,000 cm⁻¹ at 6.95 eV and 100,000 cm⁻¹ at 8.40 eV.", "The cells' own indices are 1.591, 1.574, 1.571, 1.559, and those cells' mean density is 2.523 g/cm³."]}, "run_times": ["melt and quench on the learned potential PET-MAD-S 1.6, 6 runs (100 atoms): 5,063 to 7,289 s each on 4 vCPUs (AMD EPYC, Intel Xeon).", "r²SCAN+rVV10 relaxation in VASP, 6 runs (100 atoms): 172 to 395 s each on 16 vCPUs (AMD EPYC, Intel Xeon).", "r²SCAN response to a field in VASP, 4 runs (100 atoms): 541 to 691 s each on 16 vCPUs (Intel Xeon).", "r²SCAN+rVV10 force constants in VASP, 4 runs (100 atoms): 383 to 854 s each on 16 vCPUs (AMD EPYC, Intel Xeon).", "r²SCAN+rVV10 elastic constants in VASP, 5 runs (100 atoms): 502 to 876 s each on 16 vCPUs (AMD EPYC, Intel Xeon).", "HSE06 levels in VASP, 4 runs (100 atoms): 81 to 134 s each on 16 vCPUs (AMD EPYC, Intel Xeon).", "r²SCAN optical spectrum in VASP, 4 runs (100 atoms): 277 to 333 s each on 16 vCPUs (AMD EPYC, Intel Xeon).", "r²SCAN+rVV10 elastic constants in VASP, with no result: 786 s on 16 vCPUs (AMD EPYC)."]}